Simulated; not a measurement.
{"formula": "Sc4Ru3Al", "space_group": "R-3m", "property": "relaxed structure and formation energy", "method": {"name": "r²SCAN", "program": "dft", "known_error": "On alloys and other crystals with few anions or none in our tests, it missed measured formation enthalpies by 0.05 eV per atom and volumes by 1.5% on average. Its competing phases and elements may have used any of our builds. Put on one zero, their energies agreed within 0.13 meV per atom in nine of ten, but about one magnetic run in fifty ended in another state."}, "notes": ["A learned potential took the relaxation's first steps, and DFT finished it. No distortion of lower symmetry was looked for, except any that an order of spins or orbitals brings, so the crystal may be unstable against one.", "The hull is built from a list of measured and predicted phases of these elements, in the same method. Most of those were relaxed by a learned potential and then loosely by DFT, which in a few left the potential's cell as it was.", "In our tests the cohesive energies of 22 transition metals missed by 0.4 eV per atom on average, and a compound carries its elements' errors in proportion.", "The states at the Fermi level are averaged over about 0.1 eV.", "A label such as Sc1 counts that element's sites, in the structure's order.", "The formation energy is relative to hcp Sc (ferromagnetic in r²SCAN, unlike the real metal; the moments lower that metal by about 40 meV per Sc atom), hcp Ru and fcc Al."], "caution": "Some of these results are doubtful; see the notes after them.", "structure": {"cell": {"a": 4.569, "c": 22.464}, "sites": [["Sc", "6c", 0, 0, 0.1197], ["Sc", "6c", 0, 0, 0.371], ["Ru", "3a", 0, 0, 0], ["Ru", "6c", 0, 0, 0.2468], ["Al", "3b", 0, 0, 0.5]], "relaxed_in": "r²SCAN", "before_relaxation": {"source": "a guess, made by putting other elements into another crystal's structure, and relaxing or resizing it with learned potentials", "space_group": "R-3m", "cell": {"a": 4.573, "c": 22.483}, "sites": [["Sc", "6c", 0, 0, 0.1207], ["Sc", "6c", 0, 0, 0.3708], ["Ru", "3a", 0, 0, 0], ["Ru", "6c", 0, 0, 0.2467], ["Al", "3b", 0, 0, 0.5]]}}, "values": {"formation_energy_eV_per_atom": -0.615, "energy_above_hull_meV_per_atom": 3, "cohesive_energy_eV_per_atom": 5.44, "band_gap_eV": 0.0, "states_at_fermi_level_per_eV_per_atom": 0.49, "unenhanced_sommerfeld_coefficient_mJ_per_K2_per_mol_of_atoms": 1.16, "density_g_per_cm3": 6.26, "volume_Å3_per_atom": 16.92, "magnetic_order": "none", "dimensions_of_bonding": 3, "is_polar": false, "nearest_neighbours_Å": {"Sc–Ru": 2.69, "Sc–Al": 2.84}, "neighbours": {"Sc1": "5 Ru (1 at 2.69, 3 at 2.74 and 1 at 2.86 Å), 3 Al at 2.84 Å and 6 Sc (3 at 3.22 and 3 at 3.38 Å)", "Sc2": "7 Ru (3 at 2.77, 1 at 2.79 and 3 at 2.86 Å), 1 Al at 2.90 Å and 6 Sc (3 at 3.13 and 3 at 3.22 Å)", "Ru1": "8 Sc (2 at 2.69 and 6 at 2.77 Å) [cube]", "Ru2": "8 Sc (3 at 2.74, 1 at 2.79 and 4 at 2.86 Å) and 3 Al at 3.19 Å", "Al": "8 Sc (6 at 2.84 and 2 at 2.90 Å) and 6 Ru at 3.19 Å"}, "shortest_distances_of_other_pairs_Å": {"Ru–Ru": 3.28}, "lowest_mixture_of_other_formulas": [{"formula": "Sc3Ru2", "space_group": "I4/mmm", "share_of_atoms": 0.417, "formation_energy_eV_per_atom": -0.564, "structure_is_by_analogy": true}, {"formula": "Sc6Ru5Al", "space_group": "Immm", "share_of_atoms": 0.333, "formation_energy_eV_per_atom": -0.613, "structure_is_from": "Alexandria"}, {"formula": "Sc6Ru5Al7", "space_group": "P6_3/mcm", "share_of_atoms": 0.25, "formation_energy_eV_per_atom": -0.714, "structure_is_by_analogy": true}], "energy_above_that_mixture_meV_per_atom": 3}, "notes_on_the_results": {"notes": ["Learned potentials relaxed some other structures of this formula and put them higher, and DFT didn't calculate them, so one may still be lower. The nearest is in space group P4/mmm, and is estimated to lie about 5 meV per atom higher.", "The relaxed crystal is itself among the listed phases, one built by analogy with a form of Sc₄Ru₃Sn.", "No lower state came from starting with parallel or opposed spins."]}, "run_times": {"relaxation_and_ground_state": ["The learned potential PET-MAD, first guess at the structure, which DFT may not use (8 atoms): 21 s on 4 vCPUs (AMD EPYC).", "r²SCAN single point, 11 runs: from 7 s (8 atoms, 256 k-points, light settings) to 28 s (16 atoms, 128 k-points, spin-polarised, light settings) on 4 vCPUs (AMD EPYC), summing to 2.9 min.", "r²SCAN relaxation (8 atoms, 256 k-points, 5 steps): 15 s on 4 vCPUs (AMD EPYC).", "r²SCAN single point with band energies (8 atoms, 392 k-points, bands at 180 k-points): 10 s on 16 vCPUs (AMD EPYC).", "Together these used 17 vCPU-minutes."]}}